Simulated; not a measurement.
{"formula": "FeSbTe", "space_group": "P2_1/c", "property": "electric field gradients and quadrupole couplings", "method": {"name": "r²SCAN", "program": "dft", "known_error": "In our tests on 74 crystals, 83 quadrupole couplings of various elements lay typically 10% from the measured ones, and within 25% four times in five, though small ones can be far off."}, "notes": ["The gradients are for atoms at rest. Vzz is the tensor's principal value of largest size. A coupling is the size of eQVzz/h, for the isotope's tabulated quadrupole moment Q (Stone, IAEA, INDC(NDS)-0833, 2021).", "Spin–orbit coupling is left out, which can move the gradients at and beside Sb and Te. In our tests it moved some heavy elements' by next to nothing, and Bi's in Bi₂Se₃ by over half.", "The remaining notes are on the crystal's structure and ground state.", "A crystal with this formula and space group has been made, but this one began from another, predicted structure, and needn't have the same arrangement of atoms."], "caution": "Some of these results are doubtful; see the notes after them.", "structure": {"cell": {"a": 6.491, "b": 6.371, "c": 6.554, "beta": 114.84}, "sites": [["Fe", "4e", 0.2305, -0.0004, 0.2154], ["Sb", "4e", 0.1474, 0.1504, 0.8387], ["Te", "4e", 0.3518, 0.6341, 0.1273]], "relaxed_in": "r²SCAN", "starting_structure": "a guess, made by putting other elements into a known structure and scaling its cell"}, "values": {"sites": {"Fe": {"Vzz_1e21_V_per_m2": 3.98, "asymmetry": 0.56}, "Sb": {"Vzz_1e21_V_per_m2": -32.6, "asymmetry": 0.7, "Vzz_axis": "at 35° to its shortest bond (to Fe)", "isotope": "121Sb", "quadrupole_coupling_size_MHz": 428, "highest_NQR_line_MHz": 119}, "Te": {"Vzz_1e21_V_per_m2": -10.1, "asymmetry": 0.89}}}, "ground_state": {"method": "r²SCAN", "program": "dft", "energy_above_hull_meV_per_atom": 111, "magnetic_order": "none"}, "notes_on_the_results": {"notes": ["By Löwdin's projections, Sb's p orbital along the axis of Vzz holds 1.27 electrons, and the two across it 1.02 each on average. These counts move charge from anions to cations, so they compare only between sites with like neighbours, and to about 0.03 electron. In our tests such counts followed large changes of a gradient, but not always those of about 10%.", "Where the asymmetry is near 1, Vzz's sign and axis say little.", "The remaining notes are on the crystal's structure and ground state.", "Another structure of this formula, one from the Materials Project in space group P2_1/c too but with its atoms arranged differently, lies 28 meV per atom below the crystal.", "Without spin–orbit coupling, a narrow gap in r²SCAN of a compound of Sb, Te, Hg or Tl can be too wide as well as too narrow."]}, "run_times": {"this_property": ["r²SCAN single point with electric field gradients (12 atoms, 180 k-points): 48 s on 4 vCPUs (Intel Xeon).", "r²SCAN single point (12 atoms, 180 k-points): 72 s on 4 vCPUs (Intel Xeon).", "Together these used 8.0 vCPU-minutes."]}}